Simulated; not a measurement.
{"formula": "ScPd2Cu2", "space_group": "C2/m", "property": "electric field gradients and quadrupole couplings", "method": {"name": "r²SCAN", "program": "our DFT code", "known_error": "In our tests on 74 crystals, 83 quadrupole couplings of various elements lay typically 10% from the measured ones, and within 25% four times in five, though small ones can be far off."}, "notes": ["The gradients are for atoms at rest. Vzz is the tensor's principal value of largest size. A coupling is the size of eQVzz/h, for the isotope's tabulated quadrupole moment Q (Stone, IAEA, INDC(NDS)-0833, 2021).", "The gradient at Pd is what is left of large parts that cancel. In our repeats of gradients over 0.3 × 10²¹ V/m² that passed our other checks, our DFT code's and VASP's sizes differed by over a quarter at 3 of 36 sites of Pd and 12 of 55 of Pt."], "caution": "Some of these results are doubtful; see the notes after them.", "structure": {"cell": {"a": 8.485, "b": 3.898, "c": 6.079, "beta": 133.52}, "sites": [["Sc", "2a", 0, 0, 0], ["Pd", "4i", 0.4149, 0, 0.2124], ["Cu", "4i", 0.1886, 0, 0.5944]], "relaxed_in": "r²SCAN", "starting_structure": "a calculated one from the Alexandria database"}, "values": {"sites": {"Sc": {"Vzz_1e21_V_per_m2": 1.79, "asymmetry": 0.21, "isotope": "45Sc", "quadrupole_coupling_size_MHz": 9.55, "highest_NQR_line_MHz": 2.04}, "Pd": {"Vzz_1e21_V_per_m2": -5.82, "asymmetry": 0.49, "isotope": "105Pd", "quadrupole_coupling_size_MHz": 92.8, "highest_NQR_line_MHz": 26.7}, "Cu": {"Vzz_1e21_V_per_m2": 1.16, "asymmetry": 0.68, "Vzz_axis": "at 71° to its shortest bond (to Cu)", "isotope": "63Cu", "quadrupole_coupling_size_MHz": 6.18, "highest_NQR_line_MHz": 3.32}}}, "ground_state": {"method": "r²SCAN", "program": "our DFT code", "energy_above_hull_meV_per_atom": 116, "magnetic_order": "none"}, "notes_on_the_results": {"notes": ["By Löwdin's projections, Cu's d orbitals hold 9.76 electrons, and dxy + dx²−y² − (dxz + dyz)/2 − dz² is +0.01, with z along the axis of Vzz. These counts move charge from anions to cations, so they compare only between sites with like neighbours, and to about 0.03 electron. A positive imbalance makes Vzz more positive, but uneven p orbitals, which aren't counted, often outweigh it.", "At Sc and Pd, a coarser mesh of k-points may change the gradient by up to a quarter, or by 0.04 × 10²¹ V/m² where it is small."]}, "run_times": {"this_property": ["Our DFT code, r²SCAN single point with electric field gradients, 2 runs (5 atoms): 23 s (2,560 k-points) and 34 s (5,625 k-points) on 16 vCPUs (Intel Xeon).", "Our DFT code, r²SCAN single point (5 atoms, 1,215 k-points): 44 s on 4 vCPUs (Intel Xeon).", "Together these used 18 vCPU-minutes."]}}